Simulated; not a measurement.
{"property": "adsorption energy", "adsorbate": "C2H2", "adsorbate_name": "acetylene", "adsorbate_formula": "C2H2", "surface": "bare Cu(111)", "series": ["Adsorption of the C2 hydrocarbons on bare Cu(111), changing the order of the C–C bond", "Adsorption of C2H2 on the close-packed faces of bare metals, changing the metal", "Adsorption of C2H2 on the metals, nitrides and oxides that meet in selective deposition, changing the surface"], "definition": "The energy of the slab with one adsorbate, less those of the relaxed clean slab and the free adsorbate, so that a negative one means binding. It has no zero-point, thermal or spin–orbit term.", "method": "Plane-wave PAW DFT, with a dipole correction and Gaussian smearing of 0.2 eV, extrapolated to none. r²SCAN+rVV10 relaxed the slabs at a cutoff of 570 eV with a shifted 2×2 mesh, and their energies are single points with a shifted 4×4 mesh. rev-vdW-DF2, vdW-DF2 and RPBE each relaxed the lowest structure and its references again, with no search of its own (so a looser form may be lower in it) and with the slab scaled to its own lattice, at 510 eV (570 for vdW-DF2). The free adsorbate is in a box, at Γ with 0.01 eV of smearing. The DFT code's cutoffs are the middle of a smooth edge, and its single points have its search for lower electronic states. The slab's runs have no spin.", "slab": "The slab was cut from the bulk crystal, with 4 atomic layers. The lowest 2 are held at the bulk's places. Its cell has 64 Cu, and one adsorbate on one side, which is 1.14 per nm².", "search": "The learned potential PET-MAD with D3 and another learned potential proposed poses from 208 starts and 48 further moves. DFT took a few steps in 8 trials, and went on to relax 1. The search was for the whole molecule, and didn't look for its reactions, whose products may lie much lower. Starts were put in contact, so a barrier may lie between the gas and a structure here.", "known_errors": "Against 16 measured energies of NH₃ and small organic molecules on Cu, Ag, Au and Pt, r²SCAN+rVV10 failed our check. It missed them by 0.22 eV on average (31% of their mean), always binding too strongly, and changes between like cases by 0.22 eV (42%). The other methods' errors in the energies were 11% in rev-vdW-DF2, 34% in vdW-DF2 and 55% in RPBE (4 cases). Against the RPA on its own structures, on Cu, Ru, Mo and TiN, r²SCAN+rVV10 bound molecules more strongly by 0.42 eV on average (44%, in 38 cases), and atoms and radicals by 0.45 eV (12%, in 17). rev-vdW-DF2 did so by 21% and 13%. In 70 random cases, two searches that were at least as thorough as this one differed by over 0.05 eV in five (by up to 1.2 eV, or about 50%), and in a sixth only one of them found a minimum with the molecule whole. So a lower structure is missed in a few per cent or more. In 25 cases, 1.3 to 2 times the area moved the energy by 0.02 eV on average (1%), and 0.19 at most. On ten metallic faces two more held layers moved CO's and O's energies by 0.06 eV on average (2%), and by 0.13 at most.", "adsorption_energy_eV": {"r²SCAN+rVV10": -1.85, "rev-vdW-DF2": -1.47, "vdW-DF2": -0.35, "RPBE": -0.83}, "agreement": "The 4 functionals agree on the sign. They span 1.50 eV, or 81% of r²SCAN+rVV10's value.", "log10_of_the_desorption_rate_per_s": {"about": "Only an estimate, which takes the binding energy for the barrier. Its prefactor of 1e15 per second is assumed, and could be off by two or three powers of ten. Each 0.1 eV of error in the energy is about another, and r²SCAN+rVV10 mostly binds too strongly, so the true rate is probably higher, and may lie outside the range. A reaction may come first.", "150 °C": {"r²SCAN+rVV10": -7, "range_over_the_functionals": [-7, 11]}, "300 °C": {"r²SCAN+rVV10": -1, "range_over_the_functionals": [-1, 12]}}, "in_r²SCAN+rVV10": {"geometry": {"about": "A bond here is a distance within 0.4 Å of the sum of two covalent radii, or 0.3 Å with H.", "binding": "2 of its C are each bonded to 3 Cu of the surface.", "bonds_to_the_surface": {"adsorbate C (which had bonds to 1 C and 1 H) to surface Cu": {"ang": [2.02, 2.02, 2.08, 2.08, 2.09, 2.1], "bond_index_ICOBI": [0.33, 0.33, 0.19, 0.18, 0.18, 0.18]}}, "height_of_its_lowest_C_over_the_outermost_Cu_ang": 1.47, "its_most_changed_bonds_free_and_adsorbed_ang": {"C–C": [[1.198, 1.373]], "C–H": [[1.062, 1.091], [1.063, 1.091]]}, "largest_move_in_the_slab_but_for_H_ang": {"Cu": 0.16}, "shortest_distance_to_its_periodic_images_ang": 8.0}, "parts_of_the_energy_eV": {"straining_the_slab": 0.16, "straining_the_adsorbate": 2.96, "joining_the_two_in_those_shapes": -4.97}, "rVV10's_term_within_the_whole_eV": -0.25, "bader_charges_e": {"warning": "Some basins in these runs were ill defined or lay off the nuclei, so these charges are less sure than usual.", "net_on_the_adsorbate's_atoms": -0.71, "at_its_closest_bonds_before_and_after": {"adsorbate C (which had bonds to 1 C and 1 H)": [-0.16, -0.42], "surface Cu": [-0.03, 0.15]}}, "dipole_of_the_free_adsorbate_debye": 0.0, "work_function_clean_and_covered_eV": [4.93, 4.43], "d_band_centre_of_the_clean_site_from_the_fermi_level_eV": {"Cu": -2.6}, "vibrations": {"about": "Harmonic and unscaled. The slab is fixed but for atoms bonded to the adsorbate (unless 6.5 or more times as heavy as their partner), so some modes are partly the slab's. The zero-point change is with all of it fixed. The adsorbed list has only modes with over 12% of their kinetic energy on the adsorbate. Modes against the surface are rough, and those under 100 cm⁻¹ aren't listed.", "free_per_cm": [3516, 3416, 2059, 767, 765, 632, 631], "adsorbed_per_cm": [3072, 3052, 1303, 1124, 930, 900, 674, 474, 429, 320, 285, 280, 194, 140, 130], "change_of_zero_point_energy_on_adsorption_eV": 0.06}, "structure": {"about": "In Å, from the slab's nearest atom, with z along the outward normal.", "cell_ang": [[10.07, 0.0, 0.0], [-5.035, 8.721, 0.0], [0.0, 0.0, 27.0]], "adsorbate": ["C 0.02 1.44 1.41", "C 0.00 2.82 1.41", "H 0.02 0.88 2.35", "H 0.01 3.37 2.35"], "nearest_atoms_of_the_slab": ["Cu 0.00 0.00 0.00", "Cu 0.02 4.27 0.01", "Cu -1.38 2.15 0.02", "Cu 1.39 2.13 0.01", "Cu 2.56 -0.07 -0.09", "Cu -2.54 -0.06 -0.09", "Cu -2.55 4.34 -0.08", "Cu 2.56 4.34 -0.08", "Cu 0.02 2.84 -2.10", "Cu -1.24 0.69 -2.08", "Cu 1.28 0.69 -2.09"]}}, "as_the_other_functionals_relaxed_it": {"rev-vdW-DF2": {"lattice_longer_by_percent": 1.3, "bond_from_its_C_to_Cu_ang": 2.03}, "vdW-DF2": {"lattice_longer_by_percent": 5.4, "bond_from_its_C_to_Cu_ang": 2.08}, "RPBE": {"lattice_longer_by_percent": 3.2, "bond_from_its_C_to_Cu_ang": 2.05}}, "orbital_levels_from_the_vacuum_eV": {"about": "An empty level within 1.2 eV of the vacuum is left out.", "r²SCAN+rVV10": {"free_adsorbate": {"highest_filled": -7.4}}}, "runs_below": "They are those on the slab with its adsorbate, and any that ran out of memory. The references' had like inputs, and are left out with their warnings. The first steps were stopped after six on purpose, which the DFT code can call a failure.", "run_times": ["relaxations with a learned potential, and not DFT (68 atoms): 15 s on one shared H100.", "search for poses with the learned potential PET-MAD-S 1.6.0 and D3 (68 atoms): 802 s on 16 vCPUs (AMD EPYC).", "r²SCAN+rVV10 first steps from several poses in the DFT code, 2 runs (68 atoms): 507 to 865 s each on 8 vCPUs (AMD EPYC).", "r²SCAN+rVV10 forces at displaced structures, for vibrations, in the DFT code (68 atoms): 3,437 s on 8 vCPUs (AMD EPYC).", "r²SCAN+rVV10 single point (68 atoms): 582 s on 16 vCPUs (AMD EPYC).", "rev-vdW-DF2 relaxation (68 atoms): 107 s on 8 vCPUs (AMD EPYC).", "rev-vdW-DF2 single point (68 atoms): 75 s on 16 vCPUs (AMD EPYC).", "vdW-DF2 relaxation (68 atoms): 198 s on 8 vCPUs (AMD EPYC).", "vdW-DF2 single point (68 atoms): 82 s on 16 vCPUs (AMD EPYC).", "RPBE relaxation (68 atoms): 111 s on 8 vCPUs (Intel Xeon).", "RPBE single point (68 atoms): 77 s on 16 vCPUs (AMD EPYC)."]}